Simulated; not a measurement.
{"formula": "CdSc2Se4", "space_group": "Fd-3m", "property": "lattice thermal conductivity", "of": {"temperature_K": 600}, "method": {"name": "the phonons' Boltzmann equation with three-phonon, four-phonon and isotope scattering, and wave-like tunnelling between branches, on forces from r²SCAN+rVV10", "program": "The DFT code, phono3py 4.13 and FourPhonon 1.3, with our own scripts for the force constants", "known_error": "In our test of r²SCAN near 300 K on 44 crystals that are bonded in three dimensions, it lay typically 13% above single crystals' measured values and 50% above polycrystals', and one in ten was off by a factor of 2."}, "notes": ["The crystal is taken as perfectly ordered, and any mixing of its elements on one kind of site, as in a solid solution, would usually lower the conductivity, and greatly if their masses differ widely.", "The conductivity is a mean over directions, for the perfect lattice as it is at 0 K, whether or not that survives to this temperature.", "The force constants were fitted to the forces in 44 randomly displaced supercells, with Born charges found by perturbation theory with r²SCAN.", "The strongest bonds set the cubic forces' share, which says little of a loosely held atom.", "The carriers' medians are weighted by the heat that each mode carries, and that of the free path needn't be the product of the other two. These medians follow whichever modes still carry the heat, so more scattering can raise them.", "Branches are counted from the lowest at each wavevector.", "The phonons' mesh has 729 wavevectors, and a listed mode's share of the heat is that of all its equivalent wavevectors together. The modes nearest Γ also stand for the longer waves that the mesh misses, so their shares, and those of the lowest frequencies, depend on the mesh. The four-phonon rates are sampled at random, so the lifetime and share of a mode that is scattered mostly that way can be far off.", "Tunnelling between branches is in the conductivity, and is left out of the shares of the heat and of the medians.", "Wavevectors q are in the reciprocal axes of the conventional cell."], "caution": "The crystal's structure or ground state is in some doubt; see the notes after the results.", "structure": {"origin_choice": 2, "cell": {"a": 11.229}, "sites": [["Cd", "8a", 0.125, 0.125, 0.125], ["Sc", "16d", 0.5, 0.5, 0.5], ["Se", "32e", 0.2596, 0.2596, 0.2596]], "relaxed_in": "r²SCAN+rVV10", "starting_structure": "a calculated one from the Materials Project"}, "values": {"conductivity_W_per_m_K": 2.4, "isotopically_pure_conductivity_W_per_m_K": 2.4, "conductivity_in_100_nm_grains_W_per_m_K": 1.6, "frequency_below_which_heat_is_carried_in_100_nm_grains_cm-1": {"50%": 42, "90%": 148}, "percent_of_heat_by_the_lowest_three_branches_in_100_nm_grains": 64, "lattice_thermal_diffusivity_mm2_per_s": 1.5, "isochoric_heat_capacity_MJ_per_m3_K": 1.62, "heat_carriers": {"median_free_path_nm": 42, "median_speed_km_per_s": 2.1, "median_lifetime_ps": 16, "percent_of_heat_capacity_that_carries_half_the_heat": 0.67}, "frequency_below_which_heat_is_carried_cm-1": {"50%": 31, "90%": 106}, "percent_of_heat_by_frequency_cm-1": {"0 to 25": 31, "25 to 50": 44, "50 to 75": 6, "75 to 100": 8, "100 to 125": 3, "125 to 150": 2, "150 to 175": 0, "175 to 200": 0, "200 to 225": 2, "over 225": 3}, "percent_of_heat_by_branch": {"1": 24, "2": 30, "3": 23, "4": 1, "5": 2, "6": 1, "7 to 42": 20}, "modes_that_carry_the_most_heat": [{"branch": 3, "at": "q = (1/9, 1/9, 1/9)", "equivalent_wavevectors": 8, "frequency_cm-1": 27, "speed_km_per_s": 4.6, "lifetime_ps": 41, "percent_of_heat": 9.8}, {"branch": 1, "at": "q = (2/9, 0, 0)", "equivalent_wavevectors": 6, "frequency_cm-1": 16, "speed_km_per_s": 2.3, "lifetime_ps": 110, "percent_of_heat": 4.7}, {"branch": 2, "at": "q = (2/9, 0, 0)", "equivalent_wavevectors": 6, "frequency_cm-1": 16, "speed_km_per_s": 2.3, "lifetime_ps": 110, "percent_of_heat": 4.7}, {"branch": 2, "at": "q = (2/9, 2/9, 0)", "equivalent_wavevectors": 12, "frequency_cm-1": 22, "speed_km_per_s": 2.3, "lifetime_ps": 58, "percent_of_heat": 4.1}, {"branch": 3, "at": "q = (1/3, 1/9, 1/9)", "equivalent_wavevectors": 24, "frequency_cm-1": 47, "speed_km_per_s": 4.0, "lifetime_ps": 11, "percent_of_heat": 4.0}, {"branch": 2, "at": "q = (1/3, 1/9, 1/9)", "equivalent_wavevectors": 24, "frequency_cm-1": 24, "speed_km_per_s": 2.0, "lifetime_ps": 39, "percent_of_heat": 3.8}, {"branch": 1, "at": "q = (1/3, 1/9, 1/9)", "equivalent_wavevectors": 24, "frequency_cm-1": 22, "speed_km_per_s": 2.3, "lifetime_ps": 30, "percent_of_heat": 3.8}, {"branch": 3, "at": "q = (2/9, 2/9, 0)", "equivalent_wavevectors": 12, "frequency_cm-1": 41, "speed_km_per_s": 4.1, "lifetime_ps": 16, "percent_of_heat": 3.4}], "heat_capacity_weighted_anharmonic_linewidth_percent_of_frequency": 3.7, "cubic_forces_at_classical_thermal_displacements_percent_of_harmonic": 29, "four_phonon_percent_of_heat_carrying_phonons_scattering": 19, "tunnelling_percent_of_conductivity": 12}, "ground_state": {"method": "r²SCAN+rVV10", "program": "dft", "energy_above_hull_meV_per_atom": 0, "magnetic_order": "none"}, "notes_on_the_results": {"notes": ["The conductivity would be 22% higher without four-phonon scattering, and 1% lower in the relaxation-time approximation.", "Our own correction for the longest sound waves, which phono3py's mesh samples poorly, gives 13% of the conductivity.", "The grains' walls are taken to scatter every phonon. The conductivity in grains includes 0.26 W/(m K) of tunnelling, which was calculated again with the walls' scattering added to the modes' widths.", "Tunnelling isn't calculated again for the mean values without four-phonon scattering and with one isotope of each element, but is held at 0.27 W/(m K).", "By the fitted force constants, the lowest optical mode at Γ is 62 cm⁻¹, with 46% of its kinetic energy on Se, 42% on Cd and 12% on Sc; and the lowest mode of the waves that double the cell, at L, is 36 cm⁻¹, moving the atoms mostly across the wavevector, with 63% of its kinetic energy on Se, 20% on Sc and 18% on Cd. Under 40 cm⁻¹ the fit can be off by tens of cm⁻¹, and can hide a weak instability. A mode can be low because its atoms are heavy, so these shares needn't show which atom is held most loosely.", "A separate calculation of its harmonic spectrum, by frozen waves, found no imaginary mode at its own wavevectors.", "The remaining notes are on the crystal's structure and ground state.", "At its size, the gap in r²SCAN+rVV10 is typically 20 to 40% too narrow, by our tests, and can be under half the real one."]}, "run_times": {"this_property": ["Drawing of randomly displaced supercells: 1 s on 4 vCPUs (AMD EPYC).", "r²SCAN+rVV10 single point, 48 runs: from 8 s (42 atoms, 4 k-points) to 40 s (70 atoms, 12 k-points) on 16 vCPUs (AMD EPYC), summing to 16 min.", "r²SCAN DFPT permittivity and Born charges with their ground state (14 atoms, 4×4×4 k-mesh, 6×6×6 k-mesh for the density and further k-points of its own for the field's response): 36 s on 16 vCPUs (AMD EPYC).", "phono3py and FourPhonon, phonon Boltzmann transport with three-phonon scattering and randomly sampled four-phonon processes, after a fit of force constants to given forces (14 atoms, 729 three-phonon q-points): 1.7 min on 16 vCPUs (AMD EPYC).", "Together these used 4.9 vCPU-hours."]}}